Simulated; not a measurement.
{"material": "amorphous SiO₂/largely crystalline HfO₂ with an oxide layer of 75% Sm and 25% Zr", "family": "dipole layers between amorphous silica and largely crystalline hafnia", "design": {"dopant": "Zr", "codopant": "Sm", "share": 75}, "added_cations_1e14_per_cm2": {"Sm": 5.44, "Zr": 1.81}, "method": "Learned potentials made this structure. NEP89 quenched the two films, and PET-MAD relaxed them, and then, with every mass set to 25 u, melted the middle of the stack at 5000 K, held it at 3200 K for 4.5 ps, cooled it to 1400 K in 9 ps and then to 100 K, and relaxed it. r²SCAN in our DFT code at 500 eV (PAW, Γ point, dipole correction) then relaxed it for up to 12 steps, towards 0.12 eV/Å. Atoms tagged 0 stayed where the potentials put them, and those tagged 2 moved as one body. The undoped stacks' and crystalline oxides' values were calculated beforehand in our DFT code, with the same PAW files. A threshold shift is the vacuum step of a blank, which is the same stack with a layer of HfO₂, less this stack's. The learned potential is poor for open 4f shells, so it melted Y in place of Sm, and only the DFT relaxation tells the two apart. There Sm is trivalent, with its 4f electrons held in the core, so their levels are left out of the gap.", "check_against_measurements": "This method missed its check: for six elements, differences between mean shifts were 0.32 V off, where 0.25 was allowed and predicting no change gives 0.44. That supports a large change's direction, and not its size. The other quantities are unchecked. No measured shift was compared for Sm. No measured shift was compared for Zr.", "limits": "There is no silicon channel, gate metal or fixed charge, and the layer was put at the interface by hand. The potentials have no explicit long-range electrostatics. PET-MAD's energies favour large dipoles more than r²SCAN's do, so it probably exaggerates differences between layers. The slab's free faces can set its gap. The melt's height is fixed by an assumed volume for each oxide, which the added thickness mostly repeats.", "note": "This is one small glass. Its step scatters from glass to glass by 0.6 to 1.2 V, depending on the layer, so only the mean of many is a prediction. A state's shares are as our DFT code divides it among the atoms, and another division would give other shares.", "caution": "Some of these results are doubtful; see the notes after them.", "zero_of_the_shifts": "The blank only adds HfO₂ to HfO₂, which should shift nothing, yet its vacuum step lies 0.26 ± 0.05 V from that of the stack with no layer, for an unknown cause. So the zero of these shifts is unsure by about that much, and those from the blank were mostly more negative than the measured ones.", "threshold_shift_of_all_cells_V": {"mean": -0.406, "standard_error": 0.067, "cells": 128, "mean_from_the_stack_with_no_layer": -0.142}, "r2SCAN": {"vacuum_step_hafnia_less_silica_eV": -1.491, "slab_gap_eV": 3.974, "highest_filled_state_shares": {"Si": 0.02, "O": 0.94, "Hf": 0.01, "Zr": 0.0, "Sm": 0.03}, "lowest_empty_state_shares": {"Si": 0.0, "O": 0.39, "Hf": 0.6, "Zr": 0.0, "Sm": 0.0}, "threshold_shift_V": 0.098, "largest_force_left_eV_per_angstrom": 0.04, "dopants": {"Sm": {"effective_coordination_number": 5.82, "oxygen_bond_angstrom": 2.36, "share_of_its_oxygens_on_Si": 0.47, "share_of_its_oxygens_on_Hf": 0.56}, "Zr": {"effective_coordination_number": 5.19, "oxygen_bond_angstrom": 2.074, "share_of_its_oxygens_on_Si": 0.27, "share_of_its_oxygens_on_Hf": 0.64}}, "Si_O_Si_bridges": 42, "oxygens_on_one_Si": 12, "O_O_bonds": 0}, "structure_from_the_learned_potentials": {"cell_angstrom": [10.5, 10.5, 29.0], "elements": "Si O O O O O O O O O Si Si O Si O O O O O Si O O Si Si Si O O Si O O O O O Si Si Si Si O O O Si O Si O O Si O Si O O O O O O O Si Si O O Si O Si Si O O Si O O O O O Si Hf Hf O Hf Hf O O O Hf O Hf O O O O O O O O O O O Hf Hf O O O O O O O O O O O Hf O O O Hf O Hf Hf O Hf O O Hf O Hf Hf O O Hf O O Hf O O Hf Hf O Hf O O O Hf O Hf O O Hf Zr O Sm O Sm O Zr Sm O Sm O O O O O O O O O Sm Sm", "tags": "010010000000111110100001100110100011110101010110101010110010011000011110111212122212222222211122112221121221121212111212122211122111212111121221111111111111111111111", "positions_angstrom": [[1.001, 0.464, 6.146], [0.923, 9.088, 9.692], [0.733, 9.462, 5.52], [10.414, 1.648, 5.805], [2.752, 10.205, 12.161], [9.079, 9.995, 8.484], [3.467, 5.588, 7.359], [7.79, 6.24, 5.158], [2.524, 7.428, 5.533], [0.857, 7.606, 7.471], [3.625, 1.691, 6.61], [9.263, 5.832, 5.741], [0.292, 10.092, 13.299], [6.898, 8.319, 11.696], [5.23, 8.262, 11.731], [9.031, 1.837, 12.337], [6.831, 4.207, 11.917], [1.061, 4.887, 7.708], [1.054, 7.912, 12.016], [0.24, 6.236, 8.101], [2.949, 3.075, 7.097], [9.174, 3.035, 7.838], [0.988, 7.881, 5.869], [7.867, 5.245, 11.175], [1.787, 3.676, 11.013], [4.939, 6.402, 5.21], [7.831, 2.153, 5.78], [1.599, 9.284, 12.961], [0.422, 6.535, 9.712], [4.55, 7.909, 7.29], [4.669, 1.103, 10.537], [6.599, 3.22, 7.838], [0.977, 0.293, 7.752], [2.572, 4.368, 7.971], [9.642, 2.079, 10.886], [0.094, 10.291, 9.019], [1.34, 7.717, 10.404], [7.442, 8.834, 16.083], [10.41, 6.859, 5.149], [2.933, 7.4, 10.348], [3.802, 6.824, 6.325], [8.155, 2.334, 10.061], [9.294, 2.764, 6.214], [7.979, 4.835, 9.596], [5.089, 1.95, 5.942], [4.438, 7.984, 10.341], [2.595, 4.072, 9.587], [7.906, 3.385, 8.815], [4.645, 1.419, 13.09], [3.947, 0.714, 7.844], [7.315, 6.742, 11.522], [9.305, 6.053, 7.365], [0.23, 3.262, 10.651], [6.349, 5.993, 7.32], [10.398, 0.824, 10.215], [3.591, 1.109, 11.867], [7.565, 9.588, 8.814], [6.233, 4.165, 5.384], [1.686, 4.825, 12.134], [6.339, 5.727, 5.714], [6.504, 0.295, 8.588], [4.902, 0.303, 9.093], [7.92, 7.331, 15.667], [2.498, 0.951, 5.698], [7.126, 8.416, 7.795], [6.422, 2.822, 6.251], [9.533, 4.225, 5.489], [9.132, 5.21, 12.2], [5.448, 6.998, 9.525], [2.57, 2.331, 11.581], [4.394, 9.342, 9.485], [5.906, 7.376, 8.025], [1.94, 3.074, 19.568], [8.688, 2.896, 19.676], [8.962, 4.114, 15.036], [8.825, 7.071, 23.423], [5.373, 8.284, 19.667], [1.821, 8.325, 21.838], [7.044, 9.512, 20.146], [1.824, 0.35, 22.033], [3.574, 9.737, 22.322], [5.324, 8.325, 21.84], [7.21, 5.671, 18.537], [0.077, 5.921, 23.846], [3.574, 3.114, 23.793], [8.824, 5.598, 22.037], [0.074, 8.361, 23.795], [5.322, 3.074, 21.837], [7.07, 3.113, 23.792], [7.073, 8.363, 23.798], [3.575, 0.674, 23.847], [3.82, 1.885, 19.45], [2.072, 4.335, 18.005], [0.765, 6.19, 15.632], [3.574, 4.486, 22.322], [0.074, 9.736, 22.325], [9.283, 1.192, 18.968], [8.927, 7.197, 14.423], [0.075, 3.112, 23.791], [7.073, 0.674, 23.851], [1.824, 3.076, 21.837], [6.992, 7.019, 20.036], [3.57, 7.097, 16.573], [3.575, 5.923, 23.849], [3.546, 9.569, 20.124], [8.823, 8.325, 21.84], [5.326, 0.35, 22.033], [10.466, 0.046, 17.69], [9.355, 1.055, 16.308], [5.323, 5.6, 22.034], [3.665, 7.034, 19.705], [7.074, 9.736, 22.327], [1.482, 1.386, 18.48], [1.826, 7.07, 23.42], [5.338, 3.182, 19.727], [0.079, 3.811, 19.998], [8.043, 2.506, 15.748], [8.823, 0.349, 22.038], [5.747, 7.099, 17.96], [5.325, 1.821, 23.42], [7.111, 4.339, 20.2], [8.824, 1.821, 23.422], [5.323, 7.071, 23.423], [7.072, 5.924, 23.847], [3.534, 4.325, 20.195], [3.394, 0.437, 18.147], [5.316, 4.58, 18.23], [0.075, 0.673, 23.847], [1.825, 1.822, 23.42], [1.455, 6.898, 18.257], [9.258, 6.301, 19.183], [1.947, 8.294, 19.662], [7.072, 4.487, 22.322], [6.456, 1.694, 16.789], [0.075, 4.486, 22.321], [5.146, 9.622, 18.003], [8.957, 9.255, 18.204], [4.97, 9.817, 15.158], [8.788, 8.118, 19.796], [1.827, 5.6, 22.03], [5.24, 1.269, 15.16], [3.57, 8.364, 23.792], [8.823, 3.075, 21.838], [3.555, 5.756, 18.185], [1.6, 7.912, 16.11], [8.465, 3.865, 17.904], [7.394, 5.098, 13.931], [6.824, 1.868, 19.602], [7.271, 0.213, 18.212], [2.174, 8.439, 14.239], [5.306, 8.212, 16.177], [8.958, 9.884, 14.384], [0.088, 9.213, 16.104], [6.871, 2.045, 12.424], [6.385, 3.233, 14.523], [6.42, 6.736, 15.164], [7.392, 1.023, 14.396], [7.499, 9.116, 12.909], [0.155, 9.135, 20.164], [8.329, 6.364, 16.895], [3.726, 1.345, 16.466], [7.4, 9.092, 10.334], [1.978, 9.433, 17.887], [0.291, 5.962, 13.363], [10.38, 5.314, 17.532]]}, "structure_after_r2SCAN": {"cell_angstrom": [10.5, 10.5, 29.0], "elements": "Si O O O O O O O O O Si Si O Si O O O O O Si O O Si Si Si O O Si O O O O O Si Si Si Si O O O Si O Si O O Si O Si O O O O O O O Si Si O O Si O Si Si O O Si O O O O O Si Hf Hf O Hf Hf O O O Hf O Hf O O O O O O O O O O O Hf Hf O O O O O O O O O O O Hf O O O Hf O Hf Hf O Hf O O Hf O Hf Hf O O Hf O O Hf O O Hf Hf O Hf O O O Hf O Hf O O Hf Zr O Sm O Sm O Zr Sm O Sm O O O O O O O O O Sm Sm", "tags": "010010000000111110100001100110100011110101010110101010110010011000011110111212122212222222211122112221121221121212111212122211122111212111121221111111111111111111111", "positions_angstrom": [[1.001, 0.464, 6.146], [0.913, 9.086, 9.683], [0.733, 9.462, 5.52], [10.414, 1.648, 5.805], [2.916, 10.154, 11.99], [9.079, 9.995, 8.484], [3.467, 5.588, 7.359], [7.79, 6.24, 5.158], [2.524, 7.428, 5.533], [0.857, 7.606, 7.471], [3.625, 1.691, 6.61], [9.263, 5.832, 5.741], [0.486, 10.214, 13.046], [6.852, 8.367, 11.682], [5.194, 8.251, 11.711], [9.079, 1.739, 12.322], [6.698, 4.281, 11.75], [1.061, 4.887, 7.708], [1.153, 7.904, 11.98], [0.24, 6.236, 8.101], [2.949, 3.075, 7.097], [9.174, 3.035, 7.838], [0.988, 7.881, 5.869], [7.783, 5.289, 11.058], [1.812, 3.643, 10.956], [4.939, 6.402, 5.21], [7.831, 2.153, 5.78], [1.746, 9.312, 12.832], [0.409, 6.534, 9.712], [4.55, 7.909, 7.29], [4.75, 1.135, 10.494], [6.599, 3.22, 7.838], [0.977, 0.293, 7.752], [2.572, 4.368, 7.971], [9.684, 2.075, 10.883], [0.094, 10.287, 9.006], [1.357, 7.713, 10.365], [7.418, 8.991, 15.985], [10.41, 6.859, 5.149], [2.939, 7.377, 10.241], [3.802, 6.824, 6.325], [8.178, 2.371, 10.084], [9.294, 2.764, 6.214], [7.945, 4.874, 9.495], [5.089, 1.95, 5.942], [4.433, 7.978, 10.308], [2.626, 4.063, 9.565], [7.906, 3.385, 8.815], [4.594, 1.564, 13.001], [3.947, 0.714, 7.844], [7.317, 6.796, 11.528], [9.305, 6.053, 7.365], [0.234, 3.282, 10.634], [6.349, 5.993, 7.32], [10.42, 0.848, 10.17], [3.622, 1.119, 11.771], [7.565, 9.588, 8.814], [6.233, 4.165, 5.384], [1.795, 4.768, 12.085], [6.339, 5.727, 5.714], [6.504, 0.295, 8.588], [4.916, 0.299, 9.067], [7.892, 7.544, 15.424], [2.498, 0.951, 5.698], [7.126, 8.416, 7.795], [6.422, 2.822, 6.251], [9.533, 4.225, 5.489], [9.061, 5.153, 12.034], [5.464, 6.989, 9.522], [2.528, 2.248, 11.444], [4.414, 9.344, 9.468], [5.906, 7.376, 8.025], [2.038, 3.173, 19.282], [8.75, 2.943, 19.407], [9.076, 4.218, 14.805], [8.912, 7.149, 23.12], [5.43, 8.359, 19.383], [1.909, 8.403, 21.535], [7.148, 9.562, 19.838], [1.912, 0.428, 21.73], [3.661, 9.815, 22.019], [5.411, 8.403, 21.537], [7.218, 5.762, 18.233], [0.164, 5.999, 23.543], [3.661, 3.192, 23.49], [8.912, 5.676, 21.734], [0.161, 8.439, 23.492], [5.41, 3.152, 21.534], [7.157, 3.191, 23.489], [7.161, 8.441, 23.495], [3.663, 0.752, 23.544], [3.887, 1.964, 19.224], [2.198, 4.391, 17.701], [0.812, 6.314, 15.427], [3.662, 4.564, 22.019], [0.161, 9.814, 22.022], [9.39, 1.242, 18.767], [8.971, 7.459, 14.245], [0.162, 3.191, 23.488], [7.16, 0.752, 23.548], [1.912, 3.154, 21.534], [7.04, 7.094, 19.738], [3.588, 7.197, 16.334], [3.662, 6.001, 23.546], [3.615, 9.656, 19.853], [8.91, 8.403, 21.537], [5.413, 0.428, 21.73], [10.56, 0.148, 17.462], [9.299, 1.164, 16.16], [5.41, 5.678, 21.73], [3.734, 7.122, 19.451], [7.161, 9.814, 22.024], [1.556, 1.472, 18.247], [1.913, 7.148, 23.117], [5.439, 3.229, 19.412], [0.157, 3.912, 19.661], [8.053, 2.698, 15.63], [8.91, 0.427, 21.734], [5.726, 7.156, 17.69], [5.412, 1.899, 23.117], [7.181, 4.421, 19.897], [8.911, 1.899, 23.119], [5.411, 7.149, 23.12], [7.16, 6.002, 23.544], [3.635, 4.426, 19.893], [3.445, 0.524, 17.929], [5.385, 4.635, 17.92], [0.162, 0.752, 23.544], [1.912, 1.901, 23.117], [1.518, 6.963, 18.031], [9.248, 6.377, 18.817], [2.02, 8.363, 19.398], [7.16, 4.565, 22.019], [6.421, 1.934, 16.672], [0.162, 4.564, 22.018], [5.159, 9.704, 17.747], [9.134, 9.268, 17.899], [4.993, 10.037, 14.979], [8.854, 8.19, 19.503], [1.914, 5.679, 21.727], [5.236, 1.502, 15.036], [3.657, 8.442, 23.489], [8.91, 3.153, 21.535], [3.651, 5.843, 17.926], [1.642, 8.03, 15.938], [8.471, 3.852, 17.586], [7.318, 5.249, 13.793], [6.927, 1.926, 19.387], [7.366, 0.249, 17.84], [2.366, 8.566, 14.133], [5.259, 8.394, 15.92], [9.067, 10.133, 14.117], [0.227, 9.438, 15.813], [6.816, 2.052, 12.222], [6.342, 3.402, 14.463], [6.381, 7.055, 14.823], [7.331, 1.195, 14.298], [7.398, 9.279, 12.834], [0.229, 9.217, 19.892], [8.198, 6.37, 16.507], [3.696, 1.516, 16.296], [7.387, 9.089, 10.315], [2.045, 9.506, 17.645], [0.265, 5.869, 13.261], [10.44, 5.291, 17.25]]}, "notes_on_the_results": {"known_limit": "Where our DFT code holds a lanthanide's 4f shell in the core, it uses pslibrary's PAW files with an added f projector. That projector was set by agreement with VASP, so a repeat in VASP isn't wholly independent. "}, "run_times": ["melt and quench of 2 cells with the learned potential PET-MAD, 64 runs (165 atoms): 2,221 to 6,675 s each on 4 vCPUs (AMD EPYC, Intel Xeon).", "r²SCAN relaxation in our DFT code, 128 runs (165 atoms): 161 to 1,222 s each on 16 vCPUs (AMD EPYC, Intel Xeon).", "HSE06 single point in our DFT code, 4 runs (165 atoms): 526 to 1,057 s each on 16 vCPUs (AMD EPYC, Intel Xeon)."]}